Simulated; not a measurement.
{"formula": "MgIn2GeN4", "space_group": "I-42m", "property": "refractive index and optical absorption", "method": {"name": "r²SCAN by independent particles, moved to HSE06's gap, without excitons, local fields, phonons or spin–orbit coupling", "program": "dft", "known_error": "In our tests on 54 crystals with direct gaps over 1.2 eV, it missed the refractive index measured below the gap by 3% on average, while Abbe numbers were about a quarter too high, and absorption near the edge was often only half the measured."}, "notes": ["The onsets share the error of HSE06's gap. In our tests on 150 semiconductors to which it gave 1 to 4 eV, HSE06 missed the measured gap by 0.3 eV on average, and was up to about 1 eV too narrow in ionic ones.", "The remaining notes are on the crystal's structure and ground state.", "The gap in r²SCAN is typically 20 to 30% too narrow, by our tests."], "caution": "Some of these results are doubtful; see the notes after them.", "values": {"refractive_index_at_long_wavelengths": 2.35, "electronic_permittivity": 5.52, "refractive_index_at_589_nm": 2.61, "refractive_index_at_589_nm_by_polarisation": {"across c": 2.61, "along c": 2.6}, "birefringence_at_long_wavelengths": 0.032, "birefringence_at_589_nm": 0.008, "abbe_number": null, "onset_of_direct_absorption_at_1_per_μm_eV": 1.97, "onset_above_band_gap_eV": 0.02, "onset_of_direct_absorption_at_10_per_μm_eV": 2.98, "direct_absorption_at_589_nm_per_μm": 2.6, "efficiency_of_an_ideal_solar_cell_0.5_μm_thick_by_direct_absorption_percent": 22.7}, "structure": {"cell": {"a": 4.838, "c": 9.295}, "sites": [["Mg", "2a", 0, 0, 0], ["In", "4d", 0, 0.5, 0.25], ["Ge", "2b", 0, 0, 0.5], ["N", "8i", 0.2295, 0.2295, 0.3891]], "relaxed_in": "r²SCAN", "starting_structure": "a calculated one from the Alexandria database"}, "ground_state": {"method": "r²SCAN", "program": "dft", "energy_above_hull_meV_per_atom": 40, "magnetic_order": "none"}, "notes_on_the_results": {"notes": ["Every transition is moved up by 0.71 eV, which makes the least direct gap 1.95 eV, as in HSE06. That is also its band gap.", "The transition across r²SCAN's least direct gap, at Γ, is allowed: its Kane energy 2|p|²/m is 5.74 eV, as a mean over polarisations (8.6 across c and 0.00 along c). That is summed over the 2 transitions within about 0.03 eV of the lowest.", "Some polarisation reaches 1 per μm at 1.95 eV, and at 2.22 eV all of them do, a spread of 0.26 eV. By axis, it is first reached at 1.95 eV across c and 2.22 eV along c.", "Up to 9 eV, the mean ε₂, smoothed, has a peak of 5.8 at 7.1 eV.", "Light of 589 nm lies above the direct gap, so the index there is the real part of a complex one, which we haven't tested and which can change fast with the wavelength. The mean index rises by 0.0125 from 656 to 486 nm, for an Abbe number of 128.6, which doesn't count, since the crystal absorbs at or near those wavelengths.", "Sunlight (AM1.5G) offers 15.8 mA/cm² above the band gap of 1.95 eV, of which a film 500 nm thick on a mirror, with no reflection at its front, absorbs 15.0. With only the radiative loss of a perfect absorber with that gap, a film's efficiency would be 22.7%."]}, "run_times": {"this_property": ["HSE06 single point with band energies (8 atoms, 147 k-points, bands at 2 k-points): 16 s on 16 vCPUs (AMD EPYC).", "r²SCAN single point with independent-particle optics, 2 runs (8 atoms, 147 k-points): 8 s (1 k-point for the optics, 11 empty bands) and 46 s (25 empty bands) on 4 vCPUs (AMD EPYC).", "Together these used 7.9 vCPU-minutes."]}}